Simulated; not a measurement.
{"film": "amorphous Ga–Zn oxide (Ga:Zn = 1:5)", "defect": "one added O", "series": "Added O atoms in amorphous Ga–Zn oxide (Ga:Zn = 1:5), from site to site", "method": "Plane-wave PAW DFT in our DFT code, at the one k-point (¼, ¼, ¼) and at the film's own fixed lattice. r²SCAN found the structures, with the middle of a smooth cutoff at 330 eV in the searches and then at 540 eV. HSE06, DD-PBE0 and HISS are single points at those structures, at 510 eV. DD-PBE0 has 1/ε∞ = 0.288 of exact exchange, by the film's calculated ε∞, and HISS is a double range-separated hybrid. An even number of electrons was relaxed without spin, and then tested for a lower magnetic state in r²SCAN, but in the hybrids only at a peroxide's saddles with a narrow gap. \"HSE06, relaxed\" is no single point, but has each structure converged again in HSE06. At each charge DFT relaxed starting structures about the site. Where a first round of those gave a form of the wanted sort, with an even number of electrons, a learned potential proposed more. The lowest form of that sort was taken, which needn't be the lowest in the cell. Where hops were searched, it then settled, step by step, into any lower minimum that it reaches with its charge kept, either over less than 0.2 eV or, if that minimum is no hop away, by a way no higher than its lowest hop. The film wasn't annealed about it. At −2 the added O is an oxide ion like the rest, and is taken to be the one that is left over when all O are matched to the perfect film's sites by the least movement. At 0 two O are bonded, as a peroxide. The first starts lay within about 3.5 Å of the chosen O, and were followed wherever they relaxed to. The charge −1, which has one hole within 4.2 Å of the added O, was searched from their forms. A single hole counts as trapped if two atoms have at least 0.45 of its spin in r²SCAN, by Hirshfeld's moments. r²SCAN tends to spread a hole, and to distort the film too little about it. It may find none where a hybrid would, and the hybrids' single points may bind one too weakly. That, or a missed form, would make the correlation energy U too low. So a hole was also relaxed in HSE06 directly, with the metals pushed back from one O near the defect, and the spin set there. It began from r²SCAN's lowest minimum, or from the form with no hole, and r²SCAN's starts may include its result. In \"HSE06, relaxed\", levels and comparisons between sites take the lower of the two forms, unless that hole went over 4.2 Å away. Where it's over 0.1 eV the lower, those comparisons leave out the other methods' values that involve this charge, as a film's means always do. They leave out those values in every method where HSE06's hole didn't stay at the defect, and r²SCAN's lies over 0.2 eV above one that spread or went elsewhere. A formation energy has the Fermi level at the same method's conduction edge, counts O from ½O₂ at rest, and has Kumagai and Oba's correction for a charge's images. A level (q/q′) is the Fermi level at which those charges' lowest forms tie. Unless they say otherwise, levels are counted from the same method's conduction edge in the perfect cell, with its atoms at rest, so a positive one is in the band. The valence edge is that cell's highest filled level, and a level under it means that the holes would rather be in the band. Two charges' forms may lie at different places, and what is calculated from both then includes the energy of that move. The edges are from a 2×2×2 mesh through Γ. Electrons that spread over more than a quarter of the atoms are the band's, and give no value. Atoms' charges and spins, lengths and harmonic wavenumbers are r²SCAN's, the last with all but the defect's own atoms held. A free energy adds the ideal gases, those atoms' modes and an O₂'s spin states, less the chosen O's three modes for each O of the film that those atoms include or replace, and no other change in the film's vibrations or edges. To see whether the glass itself had relaxed, each of r²SCAN's forms was undone and relaxed, which can miss a gain. A form one hop away wasn't, and may include one. It's the end of a hop that was recorded, and others may end lower. In, Ga and Zn count as bonded to O, F or N within 2.65, 2.35 and 2.5 Å, and to Cl within 0.35 more. Two anions are bonded within 2.1 Å, or 2.3 with Cl. A metal's count of O leaves out an added O₂. Its bond to O is broken or made if it passes that length by 0.15 Å on both sides. Coordinates are in Å from the middle of the defect's anions, or from the O that has most of a lone hole, as are a form's distances to the chosen site and to other forms. The film's change leaves out any atom that is added or taken out, with its bonds.", "film's_making": "The film is modelled by 7 cubic, periodic and stoichiometric cells of 150 atoms, with no surface and no hydrogen of their own. A learned potential cooled each from a melt, at 30 K/ps from 1,900 to 700 K, at no pressure. Most compositions were cooled more slowly, but those like this one then tend to crystallise. 1 more of this film's cells was dropped for beginning to crystallise. r²SCAN relaxed the cells to zero pressure, though a cube keeps a shear stress of about 1 GPa, and aged them: it put a vacancy (neutral, and +2) or a proton at each O, or a hydride beside each metal atom, relaxed, undid that and relaxed again, and kept any form that was over 0.04 eV lower with no O–O or metal–metal bond. A wider search can still find lower ones. A sputtered or ALD film isn't made so, and its structure may differ.", "known_errors": "At 30 sites of ten such defects in three compositions, r²SCAN's search was repeated with up to twice the starts and other random shakes. Of their 55 forms, 51 kept their energy within 0.05 eV. The other four differed by 0.3 to 0.5 eV (20 to 35% of r²SCAN's mean gap), two each way, so a search can miss a lower form. In cells four times as large, relaxed again in r²SCAN at the lower cutoff and with no new search, 55 formation energies moved by 0.13 eV, and 39 levels by 0.12 (root mean squares; both about 9% of that gap). Those of charged added O, of two holes and of two trapped electrons moved by up to 0.5. At the same structures, 16 r²SCAN levels differed in VASP by 0.04 eV, and 47 formation energies by 0.08 (root mean squares; 3 and 6% of that gap). From each method's conduction edge, 27 two-electron levels of added O, and of N, F or Cl in an O's place, lay on average 0.60 eV higher in r²SCAN than in the RPA with G₀W₀'s edge, and 0.42 higher in HSE06 (20 and 14% of G₀W₀'s gap). DD-PBE0's and HISS's differed from the RPA's by 2 and 4% of it (root mean squares).", "lab_check": "No energy or level of this defect in an amorphous film was compared with a measurement, so those and their trends with composition are unchecked. We found no sound measured energy of a peroxide of In, Ga or Zn. In crystals, the enthalpies of making Li₂O₂, SrO₂ and BaO₂ from their metals' oxides and O₂ were compared with measured ones, at 298 K and with r²SCAN's harmonic modes. HSE06's were too high by 0.29 eV for each added O (a root mean square; 49% of their size), which misses our bar of 0.2 eV, DD-PBE0's by 49%, HISS's by 41% and r²SCAN's by 27%. HSE06's changes between metals were off by 17% of the measured changes, within our bar of 50%. HSE06's gap of amorphous InGaZnO₄ is 21% under measured ones, and DD-PBE0's and HISS's are 8 to 9% over.", "cell": {"atoms": "Ga12 Zn60 O78", "side_Å": 12.34, "film's_density_g/cm³": 5.27}, "site": "cell 5, site 116, an O that was chosen at random, apart from its cell's others", "cell's_gap_eV": {"r²SCAN": 1.3, "HSE06": 2.52, "DD-PBE0": 3.59, "HISS": 3.4, "HSE06, relaxed": 2.54}, "calculated_static_permittivity_in_the_correction": 11.1, "charges": [{"charge": "0", "starting_structures": "48", "it_is": "a peroxide ion", "bonds": ["O–O at 1.488 Å"], "its_anions": [{"atom": "O", "its_metals_(and_how_many_O_each_has)": "Ga at 1.93 Å (4 O), Zn at 2.03 Å (4 O), Zn at 2.18 Å (4 O)", "Bader_charge_e": -0.78}, {"atom": "O", "its_metals_(and_how_many_O_each_has)": "Zn at 2.07 Å (4 O), Ga at 2.25 Å (5 O)", "Bader_charge_e": -0.66}], "from_the_chosen_site_Å": 3.27, "film's_change": {"furthest_move": "O by 0.32 Å"}, "atoms_within_3.5_Å_xyz": "O -0.09 0.53 0.52; O 0.09 -0.53 -0.52; Ga -1.78 1.42 0.24; Zn 0.28 -0.31 2.33; Zn 0.73 2.36 -0.33; Zn 1.33 -2.14 -0.12; Ga 1.27 0.01 -2.36; O 0.62 1.83 -2.14; O -2.54 0.85 -1.35; O 0.15 -2.19 2.19; O 2.32 -1.29 -1.62; O -1.05 3.10 0.10; Zn -1.24 1.09 -2.84; O -0.24 -0.48 -3.26; O 2.13 0.32 2.64; O -2.96 0.89 1.50", "its_own_atoms'_wavenumbers_cm⁻¹": [854, 516, 372, 320, 282, 192], "formation_energy_eV": {"r²SCAN": 0.94, "HSE06": 1.13, "DD-PBE0": 1.13, "HISS": 1.05, "HSE06, relaxed": 1.12}, "to_add_for_a_free_energy_eV": {"against": "0.2 bar of O₂"}}, {"charge": "−1", "starting_structures": "15, of which 1 spread the hole over many atoms", "its_anions": [{"atom": "O", "its_metals_(and_how_many_O_each_has)": "Zn at 1.99 Å (5 O), Zn at 2.01 Å (4 O), Zn at 2.08 Å (5 O)", "Bader_charge_e": -1.07, "spin": 0.41}], "atoms_with_at_least_0.1_of_the_hole's_spin": [{"atom": "O", "its_metals_(and_how_many_O_each_has)": "Zn at 1.99 Å (5 O), Zn at 2.01 Å (4 O), Zn at 2.08 Å (5 O)", "Bader_charge_e": -1.07, "spin": 0.41, "is_the_defect's_own_atom": true}, {"atom": "Zn", "Bader_charge_e": 1.4, "spin": 0.12, "from_the_first_Å": 1.99, "is_the_defect's_own_atom": false}], "from_the_chosen_site_Å": 2.86, "film's_change": {"furthest_move": "Zn by 0.99 Å", "move_over_0.5_Å": "5 Zn and 4 O", "bonds_broken": "5 Zn–O", "bonds_made": "3 Zn–O"}, "atoms_within_3.5_Å_xyz": "O 0.00 0.00 0.00; Zn -0.57 -1.77 0.72; Zn 1.27 -0.12 -1.55; Zn 1.11 0.40 1.71; Zn -1.32 -0.59 -2.10; O 1.08 -1.66 1.79; O -0.69 -2.39 -1.14; O 0.90 2.39 1.25; Zn -2.75 0.76 0.39; O -2.43 -1.07 1.15; Zn 0.53 2.78 -0.66; O 2.17 1.58 -1.27; O -2.63 0.74 -1.52; O 2.38 -1.66 -1.25; O 0.16 -0.04 -3.17; O -2.02 1.62 1.96; O 3.12 0.11 1.19; Zn 2.69 -1.90 0.62", "formation_energy_eV": {"r²SCAN": -0.36, "HSE06": 0.05, "DD-PBE0": -0.39, "HISS": -0.41, "HSE06, relaxed": -0.08}, "of_which_the_images'_correction_in_r²SCAN_eV": 0.12, "the_hole_as_it_relaxed_in_HSE06_directly,_with_that_method's_lengths_and_spins": {"its_anions": [{"atom": "O", "its_metals_(and_how_many_O_each_has)": "Zn at 2.06 Å (4 O), Zn at 2.12 Å (5 O), Zn at 2.21 Å (5 O), Zn at 2.41 Å (5 O)", "spin": 0.75}], "atoms_with_at_least_0.1_of_the_hole's_spin": [{"atom": "O", "its_metals_(and_how_many_O_each_has)": "Zn at 2.06 Å (4 O), Zn at 2.12 Å (5 O), Zn at 2.21 Å (5 O), Zn at 2.41 Å (5 O)", "spin": 0.75, "is_the_defect's_own_atom": true}], "from_the_chosen_site_Å": 2.89, "from_the_other_charges'_forms_Å": {"0": 4.5, "−2": 0.5}, "film's_change": {"furthest_move": "Zn by 0.58 Å", "move_over_0.5_Å": "1 Zn", "bonds_broken": "1 Zn–O", "bonds_made": "1 Zn–O"}, "formation_energy_eV": {"HSE06, relaxed": -0.09}}}, {"charge": "−2", "starting_structures": "39", "it_is": "an oxide ion", "its_anions": [{"atom": "O", "its_metals_(and_how_many_O_each_has)": "Zn at 2.00 Å (4 O), Zn at 2.06 Å (5 O), Zn at 2.17 Å (5 O), Zn at 2.27 Å (5 O), Zn at 2.44 Å (5 O)", "Bader_charge_e": -1.31}], "from_the_chosen_site_Å": 3.05, "film's_change": {"furthest_move": "O by 1.01 Å", "move_over_0.5_Å": "4 O and 5 Zn", "bonds_broken": "5 Zn–O", "bonds_made": "3 Zn–O"}, "atoms_within_3.5_Å_xyz": "O 0.00 0.00 0.00; Zn 1.30 -0.44 -1.45; Zn 1.06 0.18 1.75; Zn -0.58 -1.93 0.79; Zn 0.49 2.14 -0.57; Zn -1.30 -0.81 -1.90; O 0.95 2.22 1.41; Zn -2.72 0.52 0.53; O 2.26 1.25 -1.21; O 1.05 -1.87 1.90; O -0.68 -2.64 -1.03; O -2.68 0.47 -1.38; O -2.45 -1.34 1.27; O 0.16 -0.34 -3.06; O -1.98 1.35 2.11; O 2.39 -1.98 -1.12; O -0.43 2.35 -2.35; O 3.12 -0.16 1.31; Ga -0.78 2.70 2.04", "its_own_atoms'_wavenumbers_cm⁻¹": [429, 350, 312], "formation_energy_eV": {"r²SCAN": -1.24, "HSE06": -1.46, "DD-PBE0": -2.39, "HISS": -2.37, "HSE06, relaxed": -1.48}, "of_which_the_images'_correction_in_r²SCAN_eV": 0.5, "to_add_for_a_free_energy_eV": {"against": "0.2 bar of O₂"}}], "between_the_charges'_forms_in_r²SCAN_Å": {"0 and −1": 4.6, "0 and −2": 4.8, "−1 and −2": 0.3}, "levels_from_the_conduction_edge_eV": {"(0/−2)": {"r²SCAN": -1.09, "HSE06": -1.3, "DD-PBE0": -1.76, "HISS": -1.71, "HSE06, relaxed": -1.3}, "(0/−1)": {"r²SCAN": -1.3, "HSE06": -1.09, "DD-PBE0": -1.51, "HISS": -1.46, "HSE06, relaxed": -1.21}, "(−1/−2)": {"r²SCAN": -0.87, "HSE06": -1.51, "DD-PBE0": -2.0, "HISS": -1.95, "HSE06, relaxed": -1.39}}, "those_levels_over_the_valence_edge_eV": {"(0/−2)": {"r²SCAN": 0.22, "HSE06": 1.22, "DD-PBE0": 1.84, "HISS": 1.69, "HSE06, relaxed": 1.24}, "(0/−1)": {"r²SCAN": 0.0, "HSE06": 1.43, "DD-PBE0": 2.08, "HISS": 1.93, "HSE06, relaxed": 1.33}, "(−1/−2)": {"r²SCAN": 0.43, "HSE06": 1.02, "DD-PBE0": 1.59, "HISS": 1.45, "HSE06, relaxed": 1.15}}, "correlation_energy_U,_the_second_electron's_level_less_the_first's_eV": {"r²SCAN": 0.43, "HSE06": -0.42, "DD-PBE0": -0.48, "HISS": -0.49, "HSE06, relaxed": -0.19}, "stablest_of_these_charges_at_the_conduction_edge,_before_any_hop": {"r²SCAN": "−2", "HSE06": "−2", "DD-PBE0": "−2", "HISS": "−2", "HSE06, relaxed": "−2"}, "those_methods_agree_on_it": true, "notes": ["At charge −2, this is the form into which it settled while its hops were searched, 0.09 eV under the first search's lowest in r²SCAN.", "At charge −1, the film doesn't go back once the defect is undone, but in r²SCAN stays 0.12 eV over where it began.", "At charge −2, the film doesn't go back once the defect is undone, but in r²SCAN stays 0.12 eV over where it began."], "note_on_the_runs": "A run of rough relaxations has up to four, with the time of all and the steps of the longest.", "run_times": ["rough r²SCAN relaxations of a search, in our DFT code, 47 runs (150 to 151 atoms): 62 to 1,157 s each on 4 vCPUs (AMD EPYC, AMD EPYC 9755, Intel Xeon).", "relaxations with a learned potential, and not DFT, 2 runs (151 atoms): 4 s each on one shared H100.", "r²SCAN relaxation and single point, in our DFT code, 9 runs (150 to 151 atoms): 173 to 287 s each on 8 vCPUs (AMD EPYC, AMD EPYC 9755, Intel Xeon).", "single points in HSE06, DD-PBE0, HISS, with the search for lower states, in our DFT code, 5 runs (151 atoms): 34 to 107 s each on one H100.", "HSE06 relaxation and single point, in our DFT code, 7 runs (151 atoms): 18 to 53 s each on one H100.", "r²SCAN force constants by finite differences, in our DFT code, 4 runs (150 to 151 atoms): 157 to 470 s each on 8 vCPUs (AMD EPYC, Intel Xeon).", "the molecule O₂ in each method, in our DFT code (2 atoms): 270 s on 8 vCPUs (AMD EPYC).", "single points in HSE06, DD-PBE0, HISS, with the search for lower states, in our DFT code (150 atoms): 496 s on 16 vCPUs (AMD EPYC).", "HSE06 relaxation and single point, in our DFT code (150 atoms): 290 s on 16 vCPUs (AMD EPYC).", "single points in r²SCAN, HSE06, DD-PBE0, HISS, with the search for lower states, in our DFT code (150 atoms): 4,962 s on 16 vCPUs (Intel Xeon).", "single points in HSE06, with the search for lower states, in our DFT code (150 atoms): 33 s on one H100."]}